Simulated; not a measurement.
{"formula": "Ba4AuIn3", "space_group": "P4/mmm", "property": "Bader charges", "method": {"name": "r²SCAN, with Bader's analysis of the density", "program": "our DFT code", "known_error": "In our tests on over 100 crystals, our DFT code's and VASP's mean charges of an element differed by 0.01 e in the median, and by about 0.3 e at most, in perchlorates, where our DFT code's match a calculation with all the electrons."}, "notes": ["Sites are numbered by element in the order of the structure's list, and are given only where an element's atoms differ by 0.05 e or more.", "A Bader charge is not an oxidation state: in a salt it's usually smaller, and in an alloy it also counts how the atoms share the space.", "Our own script averages the atoms' charges, and gives any maximum of the density on a bond between two like atoms of a non-metal or metalloid to those atoms.", "The values leave out spin–orbit coupling."], "caution": "Some of these results are doubtful; see the notes after them.", "structure": {"cell": {"a": 4.166, "c": 17.037}, "sites": [["Ba", "2g", 0, 0, 0.1145], ["Ba", "2g", 0, 0, 0.3722], ["Au", "1c", 0.5, 0.5, 0], ["In", "1d", 0.5, 0.5, 0.5], ["In", "2h", 0.5, 0.5, 0.2454]], "relaxed_in": "r²SCAN", "starting_structure": "a calculated one from the Alexandria database"}, "values": {"mean_charges_e": null}, "ground_state": {"method": "r²SCAN", "program": "our DFT code", "energy_above_hull_meV_per_atom": 62, "magnetic_order": "antiferromagnetic", "kind_of_order_is_decided_in_this_method": false}, "notes_on_the_results": {"notes": ["A run for this analysis departs from the ground state's: a moment differs by 0.25 μB. So one of the two isn't converged, or they are in different states. For that reason its figures, which follow, don't count as the crystal's values.", "Bader charges, in e, as each element's mean: Ba +1.14, Au −1.26 and In −1.10.", "Where an element's atoms differ, their charges by site are: Ba1 +1.17 and Ba2 +1.10.", "The atoms' regions have mean volumes, in Å³, of: Ba 30.4, Au 39.6 and In 44.8.", "The remaining notes are on the crystal's structure and ground state.", "The magnetic order is undecided, since the lowest states are too close to rank with confidence. Only some starts reach its moments, and DFT often gives such a metal moments that the real one lacks, so this one's may not be real."]}, "run_times": {"this_property": ["Our DFT code, r²SCAN single point with Bader charges, 2 runs (16 atoms, 144 k-points, spin-polarised): 94 s to 1.9 min each on 16 vCPUs (AMD EPYC)."]}}